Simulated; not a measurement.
{"formula": "ZnMo2O7", "space_group": "P2_1", "property": "Seebeck coefficient against doping and temperature", "of": {"carriers": "holes"}, "method": {"name": "Boltzmann equation at a constant relaxation time, on r²SCAN's bands with spin–orbit coupling", "program": "The DFT code and BoltzTraP2 26.3.1", "known_error": "In our only tests with gaps over 1 eV in r²SCAN, on three oxides and TiCoSb, whose gaps reach 2.2 eV, it fell short of all 14 measured coefficients, typically by a third."}, "notes": ["BoltzTraP2 interpolated the bands from 118 k-points that symmetry leaves distinct, and misses further points near the edges by about 2 meV.", "Each mass is that of one parabolic band with as many holes and the same conductivity or Seebeck coefficient.", "The values without an axis are for grains of all orientations side by side. In so low a symmetry the axes are the conductivity's principal ones, which are found anew at each doping and temperature.", "While one sign of carrier conducts, the coefficient depends on how the relaxation time changes with energy, and not on its length. The second set of values has scattering in proportion to the density of states, which in doped crystals missed measurements by more, nearly always falling short, and sometimes had the wrong sign.", "Doping only moves the Fermi level in the static crystal's bands, which is crude at 10²¹ per cm³. Phonon drag and polarons are left out, and whether the crystal can be so doped or so heated isn't calculated.", "The remaining notes are on the crystal's structure and ground state.", "In a wide-gap oxide of Ti, V, Nb, Ta, Mo or W, the gap in r²SCAN is typically 0 to 15% below the measured edge of absorption, by our tests."], "caution": "Some of these results are doubtful; see the notes after them.", "values": {"net_doping_per_cm3": [1e+18, 1e+19, 1e+20, 1e+21], "seebeck_coefficient_microvolt_per_K": {"300 K": [716, 518, 323, 150], "600 K": [801, 603, 405, 211], "900 K": [838, 639, 441, 243]}, "seebeck_coefficient_with_scattering_by_density_of_states_microvolt_per_K": {"300 K": [635, 437, 244, 87], "600 K": [743, 544, 348, 161], "900 K": [794, 596, 398, 203]}, "seebeck_coefficient_by_axis_microvolt_per_K": {"best conducting": {"300 K": [702, 504, 309, 134], "600 K": [786, 588, 390, 197], "900 K": [827, 628, 430, 233]}, "second": {"300 K": [744, 546, 351, 178], "600 K": [824, 625, 427, 230], "900 K": [850, 652, 453, 254]}, "third": {"300 K": [702, 504, 307, 124], "600 K": [784, 586, 388, 195], "900 K": [834, 635, 437, 242]}}, "conductivity_over_relaxation_time_1e18_per_ohm_m_s": {"300 K": [0.006, 0.059, 0.58, 5.1], "600 K": [0.0042, 0.042, 0.42, 3.9], "900 K": [0.0031, 0.031, 0.31, 2.9]}, "conductivity_over_relaxation_time_by_axis_1e18_per_ohm_m_s": {"best conducting": {"300 K": [0.01, 0.1, 0.98, 8.0], "600 K": [0.0063, 0.063, 0.62, 5.6], "900 K": [0.0044, 0.044, 0.43, 4.0]}, "second": {"300 K": [0.0059, 0.059, 0.58, 5.8], "600 K": [0.0052, 0.052, 0.52, 5.0], "900 K": [0.0042, 0.041, 0.41, 4.0]}, "third": {"300 K": [0.0019, 0.019, 0.19, 1.5], "600 K": [0.0012, 0.012, 0.11, 1.0], "900 K": [0.00081, 0.0081, 0.081, 0.74]}}, "fermi_level_below_the_valence_band_top_eV": {"300 K": [-0.15, -0.09, -0.03, 0.05], "600 K": [-0.37, -0.25, -0.13, 0.0], "900 K": [-0.61, -0.43, -0.25, -0.06]}, "conductivity_mass_in_electron_masses": {"300 K": [4.7, 4.7, 4.8, 5.5], "600 K": [6.7, 6.7, 6.7, 7.3], "900 K": [9.0, 9.0, 9.1, 9.7]}, "seebeck_mass_in_electron_masses": {"300 K": [5.6, 5.6, 5.7, 6.1], "600 K": [5.4, 5.4, 5.4, 5.3], "900 K": [4.8, 4.8, 4.8, 4.6]}, "highest_power_factor_over_relaxation_time_1e10_W_per_m_K2_s": {"300 K": 11, "600 K": 17, "900 K": 17}, "doping_at_that_power_factor_per_cm3": {"300 K": 1e+21, "600 K": 1e+21, "900 K": 1e+21}, "seebeck_coefficient_at_that_power_factor_microvolt_per_K": {"300 K": 150, "600 K": 211, "900 K": 243}, "gap_of_these_bands_eV": 3.72}, "structure": {"cell": {"a": 5.778, "b": 6.859, "c": 8.021, "beta": 109.59}, "sites": [["Zn", "2a", -0.1157, 0, 0.1164], ["Mo", "2a", 0.0175, 0.5234, 0.289], ["Mo", "2a", 0.5367, 0.4662, 0.714], ["O", "2a", 0.02, 0.4342, 0.0816], ["O", "2a", 0.1997, 0.0982, 0.2811], ["O", "2a", 0.1888, 0.8834, 0.6582], ["O", "2a", 0.1098, 0.2589, 0.7372], ["O", "2a", 0.304, 0.491, 0.4921], ["O", "2a", 0.3637, 0.7299, 0.2418], ["O", "2a", 0.4374, 0.5592, 0.8848]], "relaxed_in": "r²SCAN", "starting_structure": "a calculated one from the Materials Project"}, "ground_state": {"method": "r²SCAN", "program": "dft", "energy_above_hull_meV_per_atom": 70, "magnetic_order": "none"}, "notes_on_the_results": {"notes": ["The bands have a gap of 3.72 eV, against a gap of 3.74 eV without spin–orbit coupling.", "Within 0.3 eV of their top, the valence bands have maxima at Γ (one valley), at Γ (one valley, 0.11 eV lower), at the zone-boundary point k = (0.5, 0.5, −0.5) (one valley, 0.12 eV lower), at the zone-boundary point k = (0, 0, 0.5) (one valley, 0.20 eV lower) and further off at other points. Here k is in the reciprocal axes of the conventional cell. Valleys with a barrier of under 15 meV between them count as one.", "The highest power factor is sought among the dopings of 10¹⁷ to 10²¹ per cm³ that give the coefficient the carriers' own sign, and leave the Fermi level within 0.5 eV of the gap. At 300, 600 and 900 K it is still rising at one of those limits.", "The remaining notes are on the crystal's structure and ground state.", "The crystal's relaxation moved far from the starting structure."]}, "run_times": {"this_property": ["r²SCAN+SOC single point with band energies, 2 runs (20 atoms, 36 k-points): 43 s (bands at 48 k-points) and 73 s (bands at 110 k-points) on 16 vCPUs (AMD EPYC).", "BoltzTraP2, band interpolation and Boltzmann transport (20 atoms, 46 bands, 118 irreducible k-points): 10 s on 4 vCPUs (AMD EPYC).", "BoltzTraP2, band interpolation and search for valleys (20 atoms, 46 bands, 118 irreducible k-points): 2 s on 4 vCPUs (AMD EPYC).", "Together these used 32 vCPU-minutes."]}}